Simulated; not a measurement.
{"formula": "La2Y3Mg2", "space_group": "Cmmm", "property": "Bader charges", "method": {"name": "r²SCAN, with Bader's analysis of the density", "program": "our DFT code", "known_error": "In our tests on over 100 crystals, our DFT code's and VASP's mean charges of an element differed by 0.01 e in the median, and by about 0.3 e at most, in perchlorates, where our DFT code's match a calculation with all the electrons."}, "notes": ["A Bader charge is not an oxidation state: in a salt it's usually smaller, and in an alloy it also counts how the atoms share the space.", "Our own script averages the atoms' charges, and gives any maximum of the density on a bond between two like atoms of a non-metal or metalloid to those atoms.", "Electrons between the atoms, as in an electride, count as an atom's unless the density has a maximum there.", "The remaining notes are on the crystal's structure and ground state.", "r²SCAN can give a metal moments that are too large, or that the real one lacks, and can choose the wrong order."], "caution": "Some of these results are doubtful; see the notes after them.", "values": {"mean_charges_e": {"La": 0.25, "Y": null, "Mg": -0.83}, "mean_basin_volumes_Å3": {"La": 35.5, "Y": 28.8, "Mg": 30.5}, "electrons_outside_the_atoms_per_formula_unit": null}, "structure": {"cell": {"a": 3.846, "b": 30.233, "c": 3.81}, "sites": [["La", "4i", 0, 0.2069, 0], ["Y", "2c", 0.5, 0, 0.5], ["Y", "4i", 0, 0.0767, 0], ["Mg", "4j", 0, 0.3633, 0.5]], "relaxed_in": "r²SCAN", "starting_structure": "a calculated one from the Alexandria database"}, "ground_state": {"method": "r²SCAN", "program": "our DFT code", "energy_above_hull_meV_per_atom": 64, "magnetic_order": "antiferromagnetic"}, "notes_on_the_results": {"notes": ["The density has maxima away from the nuclei, whose 0.31 electrons per formula unit belong to no atom.", "Some are so faint that a small change of the density could remove them. Y has +0.48 e with them and about +0.38 without, so its charge is not settled."]}, "run_times": {"this_property": ["Our DFT code, r²SCAN single point with Bader charges (7 atoms, 400 k-points, spin-polarised): 52 s on 16 vCPUs (AMD EPYC)."]}}